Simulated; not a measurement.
{"formula": "KTaCl2F4", "space_group": "P4_2/mcm", "property": "Bader charges", "method": {"name": "r²SCAN, with Bader's analysis of the density", "program": "our DFT code", "known_error": "In our tests on over 100 crystals, our DFT code's and VASP's mean charges of an element differed by 0.01 e in the median, and by about 0.3 e at most, in perchlorates, where our DFT code's match a calculation with all the electrons."}, "notes": ["A Bader charge is not an oxidation state: in a salt it's usually smaller, and in an alloy it also counts how the atoms share the space.", "Our own script averages the atoms' charges, and gives any maximum of the density on a bond between two like atoms of a non-metal or metalloid to those atoms.", "The values leave out spin–orbit coupling.", "The remaining notes are on the crystal's structure and ground state.", "The gap of a halide in r²SCAN is typically 25 to 35% too narrow, by our tests.", "With spin–orbit coupling a gap in r²SCAN is usually too narrow, so it needn't be nearer the real one than the gap without."], "values": {"mean_charges_e": {"K": 0.91, "Ta": 3.1, "Cl": -0.62, "F": -0.69}, "mean_basin_volumes_Å3": {"K": 21.4, "Ta": 9.3, "Cl": 31.3, "F": 17.2}}, "structure": {"cell": {"a": 5.742, "c": 10.461}, "sites": [["K", "2b", 0, 0, 0.25], ["Ta", "2c", 0.5, 0.5, 0], ["Cl", "4i", 0.2083, 0.2083, 0], ["F", "8o", 0.3341, 0.3341, 0.3718]], "relaxed_in": "r²SCAN", "starting_structure": "a calculated one, made by putting other elements into a structure from the Materials Project or the Crystallography Open Database and relaxing it with the learned potential PET-OMat"}, "ground_state": {"method": "r²SCAN", "program": "our DFT code", "energy_above_hull_meV_per_atom": 18, "magnetic_order": "none"}, "notes_on_the_results": {"notes": ["The basins leave out 6% of the cell, where the density is under 0.001 electrons per bohr³."]}, "run_times": {"this_property": ["Our DFT code, r²SCAN single point with Bader charges (16 atoms, 128 k-points): 26 s on 4 vCPUs (Intel Xeon)."]}}